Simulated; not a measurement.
{"formula": "CsHgBr3", "space_group": "C2/c", "property": "band gap", "method": {"name": "HSE06, without phonons or spin–orbit coupling, but for the values that name the coupling", "program": "dft", "known_error": "In our tests on 150 semiconductors to which it gave 1 to 4 eV, HSE06 missed the measured gap by 0.3 eV on average, and was up to about 1 eV too narrow in ionic ones."}, "notes": ["The change that spin–orbit coupling makes to the gap is from HSE06 made self-consistent with it.", "Coordinates of k are in the reciprocal axes of the conventional cell."], "values": {"band_gap_eV": 2.04, "gap_type": "indirect", "valence_top_at": "zone-boundary point k = (1, 0, 0)", "conduction_bottom_at": "Γ", "least_direct_gap_eV": 2.21, "least_direct_gap_at": "Γ", "band_gap_with_spin_orbit_eV": 2.0, "least_direct_gap_with_spin_orbit_eV": 2.17}, "measured": ["Measured on CsHgBr3 (trigonal noncentrosymmetric, P32): band gap 3.0 eV (powder, UV-vis diffuse reflectance)."], "structure": {"cell": {"a": 23.465, "b": 7.893, "c": 14.179, "beta": 124.77}, "sites": [["Cs", "4c", 0.25, 0.25, 0], ["Cs", "8f", 0.0898, 0.2244, 0.187], ["Hg", "4e", 0, 0.7445, 0.25], ["Hg", "8f", 0.1636, 0.2421, 0.5799], ["Br", "4d", 0.25, 0.25, 0.5], ["Br", "8f", 0.0762, 0.0188, 0.9334], ["Br", "8f", 0.0828, 0.4808, 0.4554], ["Br", "8f", 0.0927, 0.2975, 0.714], ["Br", "8f", 0.2458, 0.0562, 0.7526]], "relaxed_in": "r²SCAN+rVV10", "starting_structure": "a calculated one from the Materials Project"}, "ground_state": {"method": "r²SCAN+rVV10", "program": "dft", "energy_above_hull_meV_per_atom": 0, "band_gap_eV": 1.49, "band_gap_with_spin_orbit_eV": 1.46, "magnetic_order": "none"}, "run_times": {"this_property": ["HSE06 single point with band energies, 2 runs (30 atoms, 9 k-points): 29 s (bands at 1 k-point) and 46 s (bands at 7 k-points) on 32 vCPUs.", "HSE06+SOC single point with band energies (30 atoms, 9 k-points, bands at 1 k-point): 2.9 min on 32 vCPUs (Intel Xeon).", "Together these used 2.2 vCPU-hours."]}}